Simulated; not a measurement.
{"formula": "I2O5", "space_group": "P2_1/c", "property": "electric field gradients and quadrupole couplings", "method": {"name": "r²SCAN", "program": "dft", "known_error": "In our tests on 74 crystals, 83 quadrupole couplings of various elements lay typically 10% from the measured ones, and within 25% four times in five, though small ones can be far off."}, "notes": ["The gradients are for atoms at rest. Vzz is the tensor's principal value of largest size. A coupling is the size of eQVzz/h, for the isotope's tabulated quadrupole moment Q (Stone, IAEA, INDC(NDS)-0833, 2021). A site's number counts its element's sites in the structure's order.", "Spin–orbit coupling is left out, which can move the gradients at and beside I. In our tests it moved some heavy elements' by next to nothing, and Bi's in Bi₂Se₃ by over half.", "The remaining notes are on the crystal's structure and ground state.", "The gap in r²SCAN is typically 20 to 30% too narrow, by our tests."], "values": {"sites": {"I1": {"Vzz_1e21_V_per_m2": -60.4, "asymmetry": 0.48, "Vzz_axis": "at 47° to its shortest bond (to O)", "isotope": "127I", "quadrupole_coupling_size_MHz": 1005, "highest_NQR_line_MHz": 289}, "I2": {"Vzz_1e21_V_per_m2": -64.9, "asymmetry": 0.54, "Vzz_axis": "at 30° to its shortest bond (to O)", "isotope": "127I", "quadrupole_coupling_size_MHz": 1080, "highest_NQR_line_MHz": 309}, "O1": {"Vzz_1e21_V_per_m2": 14.6, "asymmetry": 0.27, "isotope": "17O", "quadrupole_coupling_size_MHz": 9.03, "highest_NQR_line_MHz": 2.67}, "O2": {"Vzz_1e21_V_per_m2": 16.4, "asymmetry": 0.18, "isotope": "17O", "quadrupole_coupling_size_MHz": 10.2, "highest_NQR_line_MHz": 3.03}, "O3": {"Vzz_1e21_V_per_m2": 16.3, "asymmetry": 0.29, "isotope": "17O", "quadrupole_coupling_size_MHz": 10.1, "highest_NQR_line_MHz": 2.97}, "O4": {"Vzz_1e21_V_per_m2": 16.7, "asymmetry": 0.17, "isotope": "17O", "quadrupole_coupling_size_MHz": 10.3, "highest_NQR_line_MHz": 3.08}, "O5": {"Vzz_1e21_V_per_m2": 14.7, "asymmetry": 0.39, "isotope": "17O", "quadrupole_coupling_size_MHz": 9.09, "highest_NQR_line_MHz": 2.65}}}, "structure": {"cell": {"a": 11.034, "b": 5.068, "c": 8.237, "beta": 107.25}, "sites": [["I", "4e", 0.126, 0.1188, 0.2157], ["I", "4e", 0.3739, 0.6783, 0.1589], ["O", "4e", 0.0145, 0.6544, 0.6545], ["O", "4e", 0.1958, 0.0367, 0.4341], ["O", "4e", 0.2497, 0.5305, 0.6209], ["O", "4e", 0.3095, 0.0066, 0.7968], ["O", "4e", 0.4897, 0.6429, 0.8339]], "relaxed_in": "r²SCAN", "starting_structure": "a calculated one from the Materials Project"}, "ground_state": {"method": "r²SCAN", "program": "dft", "energy_above_hull_meV_per_atom": 0, "magnetic_order": "none"}, "notes_on_the_results": {"notes": ["By Löwdin's projections, I1's p orbital along the axis of Vzz holds 1.12 electrons, and the two across it 0.83 each on average; I2's p orbital along the axis of Vzz holds 1.09 electrons, and the two across it 0.84 each on average. These counts move charge from anions to cations, so they compare only between sites with like neighbours, and to about 0.03 electron. In our tests such counts followed large changes of a gradient, but not always those of about 10%."]}, "run_times": {"this_property": ["r²SCAN single point with electric field gradients (28 atoms, 96 k-points): 16 s on 16 vCPUs (AMD EPYC).", "r²SCAN single point (28 atoms, 96 k-points): 22 s on 16 vCPUs (AMD EPYC).", "Together these used 10 vCPU-minutes."]}}